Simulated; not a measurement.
{"material": "amorphous B₀.₆Si₀.₄O₁.₄₆N₀.₁₆ on 4H-SiC", "family": "amorphous insulators on GaN and silicon carbide", "design": {"channel": "4H-SiC", "host": "B", "guest": "Si", "share": 0.4, "nitrogen": 0.1}, "what": "one periodic stack of amorphous B₀.₆Si₀.₄O₁.₄₆N₀.₁₆ and 4H-SiC(0001), with two interfaces", "formula": "B27C120H24N9O75Si138", "method": "Quenched from the melt with the learned potential PET-MAD, and partly relaxed in r²SCAN with the channel's inner planes held. The barriers use this stack's line-up, HSE06 edges for the channel, and dielectric-dependent PBE0 edges for the vibrating glass. The channel is two mirrored halves, whose backs are capped with hydrogen and face each other across a gap.", "check_against_measurements": {"summary": "Barriers for holes were compared with 18 photoemission values from three groups, mostly of simple oxides on GaN. A change of insulator within one group's values was 0.63 eV off, against 1.03 eV for predicting no change, but among the metal oxides alone it was hardly better than predicting no change. Barriers for electrons failed the same check (1.6 eV off, no better than no change), and oxynitrides, the interface's own dipole and the other properties are unchecked.", "properties": {"barrier for holes": {"bar": "missed, with an error in a change of 0.63 eV, where 0.5 was allowed and predicting no change gives 1.03", "least_change_taken_as_resolved": "0.65 eV"}}, "failed": {"barrier for electrons": "an error in a change of 1.63 eV, against a bar of 0.50 and 1.60 for predicting no change"}}, "known_limit": "Against 12 measured cases on GaN and SiC, ten of this method's conduction edges were within about 0.8 eV, as often high as low. MgO's was about 3 eV too low, and that of an oxide of Al and Ti 1.5 eV too high. So a change in the barrier for electrons between insulators was no better than predicting none.", "caveats": ["By our own rule, a cell is partly crystallised if its cations' strongest Bragg peak is over half a perfect crystal's. Glassy ones have 0.15 to 0.4 of it, and some lie between.", "The hybrid's gaps of these glasses can miss those of real films by about 2 eV either way. Silica's is 9.9 eV against a measured 8.9 (Afanas'ev and Stesmans, 2000), and MgO's barriers on GaN are 2.3 eV for holes and 0.1 for electrons, against a measured 1.2 and 2.8 (Supardan and colleagues, 2019)."], "quench_ps": 13.8, "partly_crystallised": false, "strongest_bragg_peak_of_the_cations": 0.188, "barriers_ev": {"electrons": 4.213, "holes": 1.938}, "r2scan_gap_at_one_k_point_ev": 0.74, "largest_force_left_ev_angstrom": 0.13, "structure_from_learned_potential": {"lattice_angstrom": [[9.228, 5.328, 0.0], [-9.228, 5.328, 0.0], [0.0, 0.0, 45.934]], "sites_fractional": [["Si", 0.0022, 0.5023, 0.5974], ["Si", 0.1688, 0.8344, 0.5947], ["Si", 0.0026, 0.0048, 0.5966], ["Si", 0.1643, 0.3359, 0.5954], ["Si", 0.3337, 0.6662, 0.5954], ["Si", 0.3254, 0.1654, 0.5988], ["Si", 0.4951, 0.5067, 0.5971], ["Si", 0.6639, 0.8382, 0.5949], ["Si", 0.5026, 0.9986, 0.5971], ["Si", 0.6651, 0.3438, 0.5971], ["Si", 0.8317, 0.6795, 0.5981], ["Si", 0.8337, 0.17, 0.5889], ["C", 0.167, 0.6661, 0.5824], ["C", 0.3378, 0.0049, 0.5839], ["C", 0.1655, 0.1699, 0.5828], ["C", 0.3299, 0.4999, 0.5817], ["C", 0.4981, 0.8347, 0.5817], ["C", 0.4944, 0.3357, 0.5847], ["C", 0.6642, 0.6702, 0.5828], ["C", 0.8345, 0.003, 0.5818], ["C", 0.6662, 0.1723, 0.584], ["C", 0.8357, 0.5091, 0.5851], ["C", 0.0011, 0.8372, 0.5827], ["C", 0.999, 0.3367, 0.5818], ["Si", 0.1665, 0.6663, 0.5416], ["Si", 0.3344, 0.0012, 0.5422], ["Si", 0.167, 0.167, 0.5418], ["Si", 0.3331, 0.4998, 0.5413], ["Si", 0.4991, 0.833, 0.5412], ["Si", 0.4982, 0.3337, 0.5426], ["Si", 0.666, 0.6668, 0.5418], ["Si", 0.834, 0.0001, 0.5406], ["Si", 0.6658, 0.1676, 0.5413], ["Si", 0.8341, 0.5028, 0.5426], ["Si", 0.9999, 0.8336, 0.5418], ["Si", 0.0004, 0.3344, 0.5405], ["C", 0.1667, 0.5, 0.5282], ["C", 0.3333, 0.8333, 0.5282], ["C", 0.1667, 1.0, 0.5282], ["C", 0.3333, 0.3333, 0.5282], ["C", 0.5, 0.6667, 0.5282], ["C", 0.5, 0.1667, 0.5282], ["C", 0.6667, 0.5, 0.5282], ["C", 0.8333, 0.8333, 0.5282], ["C", 0.6667, 1.0, 0.5282], ["C", 0.8333, 0.3333, 0.5282], ["C", 0.0, 0.6667, 0.5282], ["C", 0.0, 0.1667, 0.5282], ["Si", 0.1667, 0.5, 0.487], ["Si", 0.3333, 0.8333, 0.487], ["Si", 0.1667, 1.0, 0.487], ["Si", 0.3333, 0.3333, 0.487], ["Si", 0.5, 0.6667, 0.487], ["Si", 0.5, 0.1667, 0.487], ["Si", 0.6667, 0.5, 0.487], ["Si", 0.8333, 0.8333, 0.487], ["Si", 0.6667, 1.0, 0.487], ["Si", 0.8333, 0.3333, 0.487], ["Si", 0.0, 0.6667, 0.487], ["Si", 0.0, 0.1667, 0.487], ["C", 0.1667, 0.6667, 0.4732], ["C", 0.3333, 0.0, 0.4732], ["C", 0.1667, 0.1667, 0.4732], ["C", 0.3333, 0.5, 0.4732], ["C", 0.5, 0.8333, 0.4732], ["C", 0.5, 0.3333, 0.4732], ["C", 0.6667, 0.6667, 0.4732], ["C", 0.8333, 0.0, 0.4732], ["C", 0.6667, 0.1667, 0.4732], ["C", 0.8333, 0.5, 0.4732], ["C", 0.0, 0.8333, 0.4732], ["C", 0.0, 0.3333, 0.4732], ["Si", 0.1667, 0.6667, 0.4321], ["Si", 0.3333, 0.0, 0.4321], ["Si", 0.1667, 0.1667, 0.4321], ["Si", 0.3333, 0.5, 0.4321], ["Si", 0.5, 0.8333, 0.4321], ["Si", 0.5, 0.3333, 0.4321], ["Si", 0.6667, 0.6667, 0.4321], ["Si", 0.8333, 0.0, 0.4321], ["Si", 0.6667, 0.1667, 0.4321], ["Si", 0.8333, 0.5, 0.4321], ["Si", 0.0, 0.8333, 0.4321], ["Si", 0.0, 0.3333, 0.4321], ["C", 1.0, 0.5, 0.4186], ["C", 0.1667, 0.8333, 0.4186], ["C", 0.0, 0.0, 0.4186], ["C", 0.1667, 0.3333, 0.4186], ["C", 0.3333, 0.6667, 0.4186], ["C", 0.3333, 0.1667, 0.4186], ["C", 0.5, 0.5, 0.4186], ["C", 0.6667, 0.8333, 0.4186], ["C", 0.5, 1.0, 0.4186], ["C", 0.6667, 0.3333, 0.4186], ["C", 0.8333, 0.6667, 0.4186], ["C", 0.8333, 0.1667, 0.4186], ["Si", 1.0, 0.5, 0.3773], ["Si", 0.1667, 0.8333, 0.3773], ["Si", 0.0, 0.0, 0.3773], ["Si", 0.1667, 0.3333, 0.3773], ["Si", 0.3333, 0.6667, 0.3773], ["Si", 0.3333, 0.1667, 0.3773], ["Si", 0.5, 0.5, 0.3773], ["Si", 0.6667, 0.8333, 0.3773], ["Si", 0.5, 1.0, 0.3773], ["Si", 0.6667, 0.3333, 0.3773], ["Si", 0.8333, 0.6667, 0.3773], ["Si", 0.8333, 0.1667, 0.3773], ["C", 0.1667, 0.6667, 0.3636], ["C", 0.3333, 0.0, 0.3636], ["C", 0.1667, 0.1667, 0.3636], ["C", 0.3333, 0.5, 0.3636], ["C", 0.5, 0.8333, 0.3636], ["C", 0.5, 0.3333, 0.3636], ["C", 0.6667, 0.6667, 0.3636], ["C", 0.8333, 0.0, 0.3636], ["C", 0.6667, 0.1667, 0.3636], ["C", 0.8333, 0.5, 0.3636], ["C", 0.0, 0.8333, 0.3636], ["C", 0.0, 0.3333, 0.3636], ["H", 0.1667, 0.6667, 0.3403], ["H", 0.3333, 0.0, 0.3403], ["H", 0.1667, 0.1667, 0.3403], ["H", 0.3333, 0.5, 0.3403], ["H", 0.5, 0.8333, 0.3403], ["H", 0.5, 0.3333, 0.3403], ["H", 0.6667, 0.6667, 0.3403], ["H", 0.8333, 0.0, 0.3403], ["H", 0.6667, 0.1667, 0.3403], ["H", 0.8333, 0.5, 0.3403], ["H", 0.0, 0.8333, 0.3403], ["H", 0.0, 0.3333, 0.3403], ["Si", 0.9932, 0.5011, 0.9949], ["Si", 0.1704, 0.838, 0.0018], ["Si", 0.0013, 0.0011, 0.0021], ["Si", 0.1676, 0.3335, 0.9993], ["Si", 0.3332, 0.6627, 0.0003], ["Si", 0.3346, 0.1681, 0.002], ["Si", 0.5021, 0.4976, 0.0007], ["Si", 0.6706, 0.8365, 0.0001], ["Si", 0.4904, 0.9935, 0.9991], ["Si", 0.6651, 0.3323, 0.0008], ["Si", 0.8395, 0.6726, 0.0], ["Si", 0.8343, 0.1624, 0.9986], ["C", 0.1641, 0.6638, 0.0118], ["C", 0.3346, 0.0021, 0.0153], ["C", 0.1678, 0.169, 0.0141], ["C", 0.3347, 0.4981, 0.0137], ["C", 0.4999, 0.832, 0.013], ["C", 0.5014, 0.3335, 0.0156], ["C", 0.6683, 0.6677, 0.0127], ["C", 0.8345, 0.0013, 0.0151], ["C", 0.6649, 0.1624, 0.0114], ["C", 0.8331, 0.5008, 0.0125], ["C", 0.0033, 0.8352, 0.0155], ["C", 0.9987, 0.336, 0.0108], ["Si", 0.1651, 0.6649, 0.054], ["Si", 0.3338, 0.0005, 0.0556], ["Si", 0.1668, 0.1673, 0.0551], ["Si", 0.3335, 0.4994, 0.0548], ["Si", 0.5001, 0.8333, 0.0545], ["Si", 0.5004, 0.3335, 0.0557], ["Si", 0.6671, 0.6669, 0.0545], ["Si", 0.8334, 0.0004, 0.0553], ["Si", 0.6661, 0.1653, 0.054], ["Si", 0.8341, 0.5004, 0.0542], ["Si", 0.0005, 0.8336, 0.0556], ["Si", 0.9996, 0.3345, 0.0536], ["C", 0.1667, 0.5, 0.0684], ["C", 0.3333, 0.8333, 0.0684], ["C", 0.1667, 1.0, 0.0684], ["C", 0.3333, 0.3333, 0.0684], ["C", 0.5, 0.6667, 0.0684], ["C", 0.5, 0.1667, 0.0684], ["C", 0.6667, 0.5, 0.0684], ["C", 0.8333, 0.8333, 0.0684], ["C", 0.6667, 1.0, 0.0684], ["C", 0.8333, 0.3333, 0.0684], ["C", 0.0, 0.6667, 0.0684], ["C", 0.0, 0.1667, 0.0684], ["Si", 0.1667, 0.5, 0.1096], ["Si", 0.3333, 0.8333, 0.1096], ["Si", 0.1667, 1.0, 0.1096], ["Si", 0.3333, 0.3333, 0.1096], ["Si", 0.5, 0.6667, 0.1096], ["Si", 0.5, 0.1667, 0.1096], ["Si", 0.6667, 0.5, 0.1096], ["Si", 0.8333, 0.8333, 0.1096], ["Si", 0.6667, 1.0, 0.1096], ["Si", 0.8333, 0.3333, 0.1096], ["Si", 0.0, 0.6667, 0.1096], ["Si", 0.0, 0.1667, 0.1096], ["C", 0.1667, 0.6667, 0.1234], ["C", 0.3333, 0.0, 0.1234], ["C", 0.1667, 0.1667, 0.1234], ["C", 0.3333, 0.5, 0.1234], ["C", 0.5, 0.8333, 0.1234], ["C", 0.5, 0.3333, 0.1234], ["C", 0.6667, 0.6667, 0.1234], ["C", 0.8333, 0.0, 0.1234], ["C", 0.6667, 0.1667, 0.1234], ["C", 0.8333, 0.5, 0.1234], ["C", 0.0, 0.8333, 0.1234], ["C", 0.0, 0.3333, 0.1234], ["Si", 0.1667, 0.6667, 0.1645], ["Si", 0.3333, 0.0, 0.1645], ["Si", 0.1667, 0.1667, 0.1645], ["Si", 0.3333, 0.5, 0.1645], ["Si", 0.5, 0.8333, 0.1645], ["Si", 0.5, 0.3333, 0.1645], ["Si", 0.6667, 0.6667, 0.1645], ["Si", 0.8333, 0.0, 0.1645], ["Si", 0.6667, 0.1667, 0.1645], ["Si", 0.8333, 0.5, 0.1645], ["Si", 0.0, 0.8333, 0.1645], ["Si", 0.0, 0.3333, 0.1645], ["C", 1.0, 0.5, 0.178], ["C", 0.1667, 0.8333, 0.178], ["C", 0.0, 0.0, 0.178], ["C", 0.1667, 0.3333, 0.178], ["C", 0.3333, 0.6667, 0.178], ["C", 0.3333, 0.1667, 0.178], ["C", 0.5, 0.5, 0.178], ["C", 0.6667, 0.8333, 0.178], ["C", 0.5, 1.0, 0.178], ["C", 0.6667, 0.3333, 0.178], ["C", 0.8333, 0.6667, 0.178], ["C", 0.8333, 0.1667, 0.178], ["Si", 1.0, 0.5, 0.2193], ["Si", 0.1667, 0.8333, 0.2193], ["Si", 0.0, 0.0, 0.2193], ["Si", 0.1667, 0.3333, 0.2193], ["Si", 0.3333, 0.6667, 0.2193], ["Si", 0.3333, 0.1667, 0.2193], ["Si", 0.5, 0.5, 0.2193], ["Si", 0.6667, 0.8333, 0.2193], ["Si", 0.5, 1.0, 0.2193], ["Si", 0.6667, 0.3333, 0.2193], ["Si", 0.8333, 0.6667, 0.2193], ["Si", 0.8333, 0.1667, 0.2193], ["C", 0.1667, 0.6667, 0.233], ["C", 0.3333, 0.0, 0.233], ["C", 0.1667, 0.1667, 0.233], ["C", 0.3333, 0.5, 0.233], ["C", 0.5, 0.8333, 0.233], ["C", 0.5, 0.3333, 0.233], ["C", 0.6667, 0.6667, 0.233], ["C", 0.8333, 0.0, 0.233], ["C", 0.6667, 0.1667, 0.233], ["C", 0.8333, 0.5, 0.233], ["C", 0.0, 0.8333, 0.233], ["C", 0.0, 0.3333, 0.233], ["H", 0.1667, 0.6667, 0.2563], ["H", 0.3333, 0.0, 0.2563], ["H", 0.1667, 0.1667, 0.2563], ["H", 0.3333, 0.5, 0.2563], ["H", 0.5, 0.8333, 0.2563], ["H", 0.5, 0.3333, 0.2563], ["H", 0.6667, 0.6667, 0.2563], ["H", 0.8333, 0.0, 0.2563], ["H", 0.6667, 0.1667, 0.2563], ["H", 0.8333, 0.5, 0.2563], ["H", 0.0, 0.8333, 0.2563], ["H", 0.0, 0.3333, 0.2563], ["O", 0.5548, 0.2188, 0.8697], ["O", 0.8705, 0.5362, 0.6682], ["O", 0.9243, 0.2468, 0.82], ["O", 0.4011, 0.1757, 0.7817], ["O", 0.5567, 0.1277, 0.7022], ["B", 0.5259, 0.9214, 0.7396], ["Si", 0.796, 0.596, 0.886], ["O", 0.2874, 0.1455, 0.6338], ["O", 0.3251, 0.2555, 0.8761], ["B", 0.6547, 0.1309, 0.6831], ["O", 0.4854, 0.5329, 0.6322], ["N", 0.9915, 0.9882, 0.9648], ["O", 0.0594, 0.374, 0.6758], ["B", 0.4587, 0.2992, 0.7652], ["O", 0.1178, 0.6845, 0.6703], ["O", 0.8845, 0.1248, 0.7743], ["B", 0.0021, 0.5667, 0.6584], ["N", 0.1764, 0.8584, 0.9645], ["O", 0.8193, 0.8027, 0.7757], ["O", 0.6034, 0.3848, 0.6868], ["O", 0.8758, 0.7025, 0.9652], ["O", 0.1637, 0.7788, 0.8422], ["Si", 0.4397, 0.836, 0.9049], ["B", 0.1799, 0.373, 0.936], ["O", 0.9682, 0.4996, 0.9585], ["B", 0.345, 0.3959, 0.7947], ["O", 0.2021, 0.6412, 0.79], ["B", 0.3113, 0.891, 0.9498], ["O", 0.9329, 0.4037, 0.9096], ["O", 0.8161, 0.889, 0.6818], ["O", 0.9817, 0.8885, 0.735], ["O", 0.4449, 0.9627, 0.9642], ["O", 0.1131, 0.1354, 0.683], ["B", 0.0804, 0.0122, 0.7491], ["O", 0.2783, 0.269, 0.8102], ["O", 0.8939, 0.5866, 0.8597], ["O", 0.2634, 0.347, 0.7076], ["O", 0.9687, 0.5859, 0.8056], ["O", 0.493, 0.3039, 0.9194], ["B", 0.3001, 0.6173, 0.8045], ["O", 0.3859, 0.7436, 0.8744], ["O", 0.1814, 0.8293, 0.629], ["O", 0.8506, 0.9773, 0.9158], ["O", 0.8247, 0.7627, 0.8836], ["O", 0.2605, 0.0086, 0.8766], ["Si", 0.4976, 0.3181, 0.8847], ["O", 0.2982, 0.4954, 0.9255], ["B", 0.9963, 0.3294, 0.8991], ["B", 0.615, 0.6208, 0.7301], ["B", 0.0567, 0.5778, 0.7851], ["O", 0.8218, 0.7151, 0.6331], ["O", 0.9519, 0.8095, 0.8244], ["B", 0.4352, 0.6154, 0.646], ["O", 0.5038, 0.4751, 0.9649], ["O", 0.6559, 0.3623, 0.6315], ["Si", 0.5024, 0.2473, 0.7079], ["N", 0.9932, 0.9985, 0.6338], ["B", 0.3086, 0.1605, 0.8039], ["O", 0.3289, 0.6489, 0.9652], ["B", 0.3756, 0.6253, 0.9392], ["B", 0.7666, 0.9777, 0.6929], ["Si", 0.146, 0.0604, 0.6567], ["B", 0.6263, 0.9525, 0.6464], ["Si", 0.9393, 0.907, 0.7991], ["O", 0.0324, 0.8667, 0.9182], ["O", 0.2408, 0.5763, 0.7085], ["B", 0.948, 0.3869, 0.7455], ["O", 0.9838, 0.2972, 0.87], ["Si", 0.7191, 0.3892, 0.6644], ["O", 0.3548, 0.187, 0.9665], ["B", 0.1512, 0.8137, 0.6582], ["Si", 0.1513, 0.4028, 0.7061], ["Si", 0.8432, 0.9933, 0.9508], ["Si", 0.4131, 0.6682, 0.7067], ["B", 0.9139, 0.4871, 0.9297], ["O", 0.1719, 0.1355, 0.7359], ["N", 0.6816, 0.8686, 0.6318], ["O", 0.6106, 0.0205, 0.758], ["O", 0.3038, 0.4954, 0.7985], ["Si", 0.284, 0.9493, 0.8457], ["O", 0.3093, 0.8456, 0.9219], ["O", 0.8438, 0.5563, 0.9176], ["O", 0.1465, 0.3406, 0.6307], ["N", 0.4469, 0.9547, 0.8444], ["Si", 0.9434, 0.9189, 0.8975], ["O", 0.4465, 0.4159, 0.7741], ["B", 0.2197, 0.1945, 0.7068], ["N", 0.4624, 0.8304, 0.7194], ["O", 0.1462, 0.9211, 0.6718], ["Si", 0.4996, 0.3267, 0.9532], ["O", 0.9952, 0.5141, 0.7593], ["O", 0.2608, 0.0455, 0.822], ["O", 0.6233, 0.4857, 0.8784], ["O", 0.075, 0.2905, 0.9164], ["O", 0.1702, 0.3297, 0.964], ["O", 0.8984, 0.0138, 0.817], ["O", 0.339, 0.1726, 0.698], ["O", 0.4674, 0.6554, 0.674], ["Si", 0.9931, 0.6885, 0.8333], ["O", 0.7477, 0.2544, 0.6687], ["B", 0.9013, 0.1299, 0.8039], ["O", 0.0844, 0.0075, 0.7797], ["B", 0.8527, 0.7856, 0.747], ["N", 0.6731, 0.0075, 0.6751], ["O", 0.484, 0.739, 0.9245], ["O", 0.8037, 0.2815, 0.7446], ["O", 0.8403, 0.1375, 0.963], ["O", 0.7399, 0.1403, 0.8544], ["B", 0.8832, 0.23, 0.849], ["B", 0.4078, 0.8003, 0.847], ["B", 0.2167, 0.1106, 0.8774], ["O", 0.0687, 0.0581, 0.8792], ["O", 0.695, 0.8568, 0.9648], ["O", 0.8064, 0.0415, 0.72], ["O", 0.5312, 0.3078, 0.7405], ["O", 0.3957, 0.7173, 0.8236], ["N", 0.7515, 0.6673, 0.7303], ["N", 0.0164, 0.481, 0.6342], ["B", 0.0762, 0.3964, 0.6469], ["O", 0.4831, 0.5919, 0.7272], ["O", 0.646, 0.3308, 0.9652], ["Si", 0.5799, 0.0817, 0.8669], ["O", 0.3522, 0.6609, 0.6307], ["Si", 0.0202, 0.8502, 0.9527], ["Si", 0.8285, 0.8629, 0.6474], ["Si", 0.7827, 0.1202, 0.7482], ["O", 0.0361, 0.3453, 0.7323], ["O", 0.5344, 0.9921, 0.6321], ["O", 0.5681, 0.9992, 0.8976]]}, "structure_after_r2scan": {"lattice_angstrom": [[9.228, 5.328, 0.0], [-9.228, 5.328, 0.0], [0.0, 0.0, 45.934]], "sites_fractional": [["Si", 0.0031, 0.5006, 0.5979], ["Si", 0.1677, 0.8311, 0.5954], ["Si", 0.0028, 0.0011, 0.5969], ["Si", 0.1654, 0.3334, 0.5952], ["Si", 0.3351, 0.6636, 0.5959], ["Si", 0.3258, 0.1631, 0.5991], ["Si", 0.4962, 0.5028, 0.5967], ["Si", 0.6643, 0.8348, 0.5954], ["Si", 0.5039, 0.9955, 0.598], ["Si", 0.6661, 0.3386, 0.5983], ["Si", 0.8322, 0.6752, 0.5981], ["Si", 0.8343, 0.1678, 0.589], ["C", 0.1683, 0.6648, 0.5826], ["C", 0.3377, 0.0018, 0.5847], ["C", 0.1658, 0.1672, 0.5828], ["C", 0.3309, 0.4976, 0.5815], ["C", 0.4987, 0.8323, 0.582], ["C", 0.4965, 0.3326, 0.5851], ["C", 0.6652, 0.6676, 0.5827], ["C", 0.8348, 0.0006, 0.5821], ["C", 0.6662, 0.1693, 0.5841], ["C", 0.835, 0.5051, 0.5855], ["C", 0.0012, 0.8343, 0.5826], ["C", 0.9995, 0.3348, 0.5818], ["Si", 0.1669, 0.6661, 0.5419], ["Si", 0.3346, 0.0004, 0.5427], ["Si", 0.1669, 0.1665, 0.5419], ["Si", 0.3332, 0.4994, 0.5413], ["Si", 0.499, 0.8325, 0.5415], ["Si", 0.4986, 0.3332, 0.5429], ["Si", 0.6661, 0.6664, 0.5419], ["Si", 0.8341, 0.9998, 0.5408], ["Si", 0.6658, 0.1671, 0.5415], ["Si", 0.834, 0.5022, 0.5429], ["Si", 0.0001, 0.8331, 0.5419], ["Si", 0.0004, 0.3341, 0.5407], ["C", 0.1667, 0.5, 0.5282], ["C", 0.3333, 0.8333, 0.5282], ["C", 0.1667, 1.0, 0.5282], ["C", 0.3333, 0.3333, 0.5282], ["C", 0.5, 0.6667, 0.5282], ["C", 0.5, 0.1667, 0.5282], ["C", 0.6667, 0.5, 0.5282], ["C", 0.8333, 0.8333, 0.5282], ["C", 0.6667, 1.0, 0.5282], ["C", 0.8333, 0.3333, 0.5282], ["C", 0.0, 0.6667, 0.5282], ["C", 0.0, 0.1667, 0.5282], ["Si", 0.1667, 0.5, 0.487], ["Si", 0.3333, 0.8333, 0.487], ["Si", 0.1667, 1.0, 0.487], ["Si", 0.3333, 0.3333, 0.487], ["Si", 0.5, 0.6667, 0.487], ["Si", 0.5, 0.1667, 0.487], ["Si", 0.6667, 0.5, 0.487], ["Si", 0.8333, 0.8333, 0.487], ["Si", 0.6667, 1.0, 0.487], ["Si", 0.8333, 0.3333, 0.487], ["Si", 0.0, 0.6667, 0.487], ["Si", 0.0, 0.1667, 0.487], ["C", 0.1667, 0.6667, 0.4732], ["C", 0.3333, 0.0, 0.4732], ["C", 0.1667, 0.1667, 0.4732], ["C", 0.3333, 0.5, 0.4732], ["C", 0.5, 0.8333, 0.4732], ["C", 0.5, 0.3333, 0.4732], ["C", 0.6667, 0.6667, 0.4732], ["C", 0.8333, 0.0, 0.4732], ["C", 0.6667, 0.1667, 0.4732], ["C", 0.8333, 0.5, 0.4732], ["C", 0.0, 0.8333, 0.4732], ["C", 0.0, 0.3333, 0.4732], ["Si", 0.1667, 0.6667, 0.4321], ["Si", 0.3333, 0.0, 0.4321], ["Si", 0.1667, 0.1667, 0.4321], ["Si", 0.3333, 0.5, 0.4321], ["Si", 0.5, 0.8333, 0.4321], ["Si", 0.5, 0.3333, 0.4321], ["Si", 0.6667, 0.6667, 0.4321], ["Si", 0.8333, 0.0, 0.4321], ["Si", 0.6667, 0.1667, 0.4321], ["Si", 0.8333, 0.5, 0.4321], ["Si", 0.0, 0.8333, 0.4321], ["Si", 0.0, 0.3333, 0.4321], ["C", 1.0, 0.5, 0.4186], ["C", 0.1667, 0.8333, 0.4186], ["C", 0.0, 0.0, 0.4186], ["C", 0.1667, 0.3333, 0.4186], ["C", 0.3333, 0.6667, 0.4186], ["C", 0.3333, 0.1667, 0.4186], ["C", 0.5, 0.5, 0.4186], ["C", 0.6667, 0.8333, 0.4186], ["C", 0.5, 1.0, 0.4186], ["C", 0.6667, 0.3333, 0.4186], ["C", 0.8333, 0.6667, 0.4186], ["C", 0.8333, 0.1667, 0.4186], ["Si", 1.0, 0.5, 0.3773], ["Si", 0.1667, 0.8333, 0.3773], ["Si", 0.0, 0.0, 0.3773], ["Si", 0.1667, 0.3333, 0.3773], ["Si", 0.3333, 0.6667, 0.3773], ["Si", 0.3333, 0.1667, 0.3773], ["Si", 0.5, 0.5, 0.3773], ["Si", 0.6667, 0.8333, 0.3773], ["Si", 0.5, 1.0, 0.3773], ["Si", 0.6667, 0.3333, 0.3773], ["Si", 0.8333, 0.6667, 0.3773], ["Si", 0.8333, 0.1667, 0.3773], ["C", 0.1667, 0.6667, 0.3636], ["C", 0.3333, 0.0, 0.3636], ["C", 0.1667, 0.1667, 0.3636], ["C", 0.3333, 0.5, 0.3636], ["C", 0.5, 0.8333, 0.3636], ["C", 0.5, 0.3333, 0.3636], ["C", 0.6667, 0.6667, 0.3636], ["C", 0.8333, 0.0, 0.3636], ["C", 0.6667, 0.1667, 0.3636], ["C", 0.8333, 0.5, 0.3636], ["C", 0.0, 0.8333, 0.3636], ["C", 0.0, 0.3333, 0.3636], ["H", 0.1667, 0.6667, 0.3403], ["H", 0.3333, 0.0, 0.3403], ["H", 0.1667, 0.1667, 0.3403], ["H", 0.3333, 0.5, 0.3403], ["H", 0.5, 0.8333, 0.3403], ["H", 0.5, 0.3333, 0.3403], ["H", 0.6667, 0.6667, 0.3403], ["H", 0.8333, 0.0, 0.3403], ["H", 0.6667, 0.1667, 0.3403], ["H", 0.8333, 0.5, 0.3403], ["H", 0.0, 0.8333, 0.3403], ["H", 0.0, 0.3333, 0.3403], ["Si", 0.991, 0.4988, 0.9953], ["Si", 0.1695, 0.8367, 0.0018], ["Si", 0.9998, 0.9997, 0.0022], ["Si", 0.1662, 0.3324, 0.9993], ["Si", 0.3324, 0.6619, 0.0001], ["Si", 0.3331, 0.1666, 0.0023], ["Si", 0.5004, 0.4957, 0.0003], ["Si", 0.6685, 0.8349, 0.0003], ["Si", 0.4893, 0.9926, 0.9992], ["Si", 0.6634, 0.331, 0.0007], ["Si", 0.8384, 0.6714, 0.0002], ["Si", 0.8328, 0.1609, 0.9988], ["C", 0.1633, 0.6627, 0.0118], ["C", 0.3334, 0.001, 0.0155], ["C", 0.1664, 0.1679, 0.0142], ["C", 0.3337, 0.4972, 0.0135], ["C", 0.4986, 0.831, 0.0131], ["C", 0.5003, 0.3324, 0.0157], ["C", 0.6669, 0.6661, 0.0126], ["C", 0.833, 0.9998, 0.0153], ["C", 0.664, 0.1617, 0.0114], ["C", 0.8314, 0.4994, 0.0126], ["C", 0.0024, 0.8342, 0.0156], ["C", 0.9975, 0.3345, 0.011], ["Si", 0.165, 0.6647, 0.0539], ["Si", 0.3336, 0.0003, 0.0555], ["Si", 0.1666, 0.1671, 0.055], ["Si", 0.3335, 0.4992, 0.0546], ["Si", 0.4999, 0.8331, 0.0544], ["Si", 0.5002, 0.3334, 0.0556], ["Si", 0.6667, 0.6664, 0.0544], ["Si", 0.8332, 0.0001, 0.0553], ["Si", 0.6659, 0.165, 0.0539], ["Si", 0.8335, 0.5, 0.0542], ["Si", 0.0006, 0.8335, 0.0556], ["Si", 0.9993, 0.3341, 0.0536], ["C", 0.1667, 0.5, 0.0684], ["C", 0.3333, 0.8333, 0.0684], ["C", 0.1667, 1.0, 0.0684], ["C", 0.3333, 0.3333, 0.0684], ["C", 0.5, 0.6667, 0.0684], ["C", 0.5, 0.1667, 0.0684], ["C", 0.6667, 0.5, 0.0684], ["C", 0.8333, 0.8333, 0.0684], ["C", 0.6667, 1.0, 0.0684], ["C", 0.8333, 0.3333, 0.0684], ["C", 0.0, 0.6667, 0.0684], ["C", 0.0, 0.1667, 0.0684], ["Si", 0.1667, 0.5, 0.1096], ["Si", 0.3333, 0.8333, 0.1096], ["Si", 0.1667, 1.0, 0.1096], ["Si", 0.3333, 0.3333, 0.1096], ["Si", 0.5, 0.6667, 0.1096], ["Si", 0.5, 0.1667, 0.1096], ["Si", 0.6667, 0.5, 0.1096], ["Si", 0.8333, 0.8333, 0.1096], ["Si", 0.6667, 1.0, 0.1096], ["Si", 0.8333, 0.3333, 0.1096], ["Si", 0.0, 0.6667, 0.1096], ["Si", 0.0, 0.1667, 0.1096], ["C", 0.1667, 0.6667, 0.1234], ["C", 0.3333, 0.0, 0.1234], ["C", 0.1667, 0.1667, 0.1234], ["C", 0.3333, 0.5, 0.1234], ["C", 0.5, 0.8333, 0.1234], ["C", 0.5, 0.3333, 0.1234], ["C", 0.6667, 0.6667, 0.1234], ["C", 0.8333, 0.0, 0.1234], ["C", 0.6667, 0.1667, 0.1234], ["C", 0.8333, 0.5, 0.1234], ["C", 0.0, 0.8333, 0.1234], ["C", 0.0, 0.3333, 0.1234], ["Si", 0.1667, 0.6667, 0.1645], ["Si", 0.3333, 0.0, 0.1645], ["Si", 0.1667, 0.1667, 0.1645], ["Si", 0.3333, 0.5, 0.1645], ["Si", 0.5, 0.8333, 0.1645], ["Si", 0.5, 0.3333, 0.1645], ["Si", 0.6667, 0.6667, 0.1645], ["Si", 0.8333, 0.0, 0.1645], ["Si", 0.6667, 0.1667, 0.1645], ["Si", 0.8333, 0.5, 0.1645], ["Si", 0.0, 0.8333, 0.1645], ["Si", 0.0, 0.3333, 0.1645], ["C", 1.0, 0.5, 0.178], ["C", 0.1667, 0.8333, 0.178], ["C", 0.0, 0.0, 0.178], ["C", 0.1667, 0.3333, 0.178], ["C", 0.3333, 0.6667, 0.178], ["C", 0.3333, 0.1667, 0.178], ["C", 0.5, 0.5, 0.178], ["C", 0.6667, 0.8333, 0.178], ["C", 0.5, 1.0, 0.178], ["C", 0.6667, 0.3333, 0.178], ["C", 0.8333, 0.6667, 0.178], ["C", 0.8333, 0.1667, 0.178], ["Si", 1.0, 0.5, 0.2193], ["Si", 0.1667, 0.8333, 0.2193], ["Si", 0.0, 0.0, 0.2193], ["Si", 0.1667, 0.3333, 0.2193], ["Si", 0.3333, 0.6667, 0.2193], ["Si", 0.3333, 0.1667, 0.2193], ["Si", 0.5, 0.5, 0.2193], ["Si", 0.6667, 0.8333, 0.2193], ["Si", 0.5, 1.0, 0.2193], ["Si", 0.6667, 0.3333, 0.2193], ["Si", 0.8333, 0.6667, 0.2193], ["Si", 0.8333, 0.1667, 0.2193], ["C", 0.1667, 0.6667, 0.233], ["C", 0.3333, 0.0, 0.233], ["C", 0.1667, 0.1667, 0.233], ["C", 0.3333, 0.5, 0.233], ["C", 0.5, 0.8333, 0.233], ["C", 0.5, 0.3333, 0.233], ["C", 0.6667, 0.6667, 0.233], ["C", 0.8333, 0.0, 0.233], ["C", 0.6667, 0.1667, 0.233], ["C", 0.8333, 0.5, 0.233], ["C", 0.0, 0.8333, 0.233], ["C", 0.0, 0.3333, 0.233], ["H", 0.1667, 0.6667, 0.2563], ["H", 0.3333, 0.0, 0.2563], ["H", 0.1667, 0.1667, 0.2563], ["H", 0.3333, 0.5, 0.2563], ["H", 0.5, 0.8333, 0.2563], ["H", 0.5, 0.3333, 0.2563], ["H", 0.6667, 0.6667, 0.2563], ["H", 0.8333, 0.0, 0.2563], ["H", 0.6667, 0.1667, 0.2563], ["H", 0.8333, 0.5, 0.2563], ["H", 0.0, 0.8333, 0.2563], ["H", 0.0, 0.3333, 0.2563], ["O", 0.5453, 0.2144, 0.8684], ["O", 0.8687, 0.5172, 0.67], ["O", 0.9307, 0.2189, 0.8222], ["O", 0.3493, 0.1204, 0.7787], ["O", 0.5256, 0.0945, 0.7002], ["B", 0.5744, 0.8586, 0.7484], ["Si", 0.7835, 0.5874, 0.8875], ["O", 0.2877, 0.1445, 0.6339], ["O", 0.3167, 0.2593, 0.8763], ["B", 0.6398, 0.1055, 0.6851], ["O", 0.4854, 0.5223, 0.6317], ["N", 0.9871, 0.9843, 0.965], ["O", 0.095, 0.4024, 0.6756], ["B", 0.4332, 0.2515, 0.7661], ["O", 0.1126, 0.6825, 0.6721], ["O", 0.9226, 0.1291, 0.7741], ["B", 0.0023, 0.5603, 0.6597], ["N", 0.1753, 0.8578, 0.9644], ["O", 0.8104, 0.7897, 0.7716], ["O", 0.6029, 0.363, 0.6887], ["O", 0.8763, 0.7013, 0.9656], ["O", 0.1362, 0.7739, 0.8504], ["Si", 0.4322, 0.8309, 0.9032], ["B", 0.1702, 0.3703, 0.9362], ["O", 0.9629, 0.4948, 0.959], ["B", 0.3332, 0.3595, 0.7965], ["O", 0.1715, 0.5181, 0.7887], ["B", 0.3106, 0.8912, 0.9496], ["O", 0.906, 0.3846, 0.9112], ["O", 0.8132, 0.8709, 0.6823], ["O", 0.9865, 0.8275, 0.7362], ["O", 0.4432, 0.962, 0.9644], ["O", 0.1043, 0.1323, 0.6821], ["B", 0.0756, 0.9619, 0.7474], ["O", 0.2204, 0.2246, 0.8025], ["O", 0.8713, 0.5622, 0.8617], ["O", 0.2023, 0.3075, 0.7187], ["O", 0.0055, 0.5501, 0.8171], ["O", 0.4833, 0.2883, 0.9193], ["B", 0.2861, 0.5644, 0.8081], ["O", 0.3713, 0.7332, 0.8735], ["O", 0.1696, 0.8184, 0.6297], ["O", 0.8447, 0.9706, 0.9161], ["O", 0.8214, 0.7571, 0.8835], ["O", 0.261, 0.0178, 0.8775], ["Si", 0.4876, 0.3113, 0.8846], ["O", 0.2856, 0.4935, 0.9251], ["B", 0.9706, 0.3112, 0.9007], ["B", 0.6203, 0.5504, 0.7285], ["B", 0.0407, 0.5101, 0.7918], ["O", 0.8231, 0.7066, 0.6332], ["O", 0.9252, 0.7508, 0.8183], ["B", 0.436, 0.6043, 0.6459], ["O", 0.4998, 0.4701, 0.9646], ["O", 0.6602, 0.3421, 0.6332], ["Si", 0.4867, 0.2241, 0.7082], ["N", 0.9925, 0.9904, 0.6341], ["B", 0.2351, 0.0996, 0.7972], ["O", 0.3293, 0.6492, 0.9651], ["B", 0.3686, 0.6238, 0.9383], ["B", 0.7622, 0.9581, 0.6943], ["Si", 0.147, 0.0597, 0.6568], ["B", 0.6236, 0.9401, 0.6477], ["Si", 0.9264, 0.8705, 0.7972], ["O", 0.029, 0.8649, 0.9181], ["O", 0.2722, 0.5729, 0.7148], ["B", 0.9094, 0.3663, 0.7481], ["O", 0.946, 0.2625, 0.8728], ["Si", 0.7194, 0.3675, 0.6666], ["O", 0.3518, 0.1837, 0.9669], ["B", 0.1489, 0.8106, 0.6593], ["Si", 0.1421, 0.41, 0.7095], ["Si", 0.8397, 0.9896, 0.9509], ["Si", 0.4388, 0.6247, 0.7089], ["B", 0.9005, 0.4779, 0.9309], ["O", 0.1529, 0.0813, 0.733], ["N", 0.6814, 0.8593, 0.6325], ["O", 0.6421, 0.9694, 0.7656], ["O", 0.3521, 0.4843, 0.8097], ["Si", 0.2609, 0.9417, 0.8468], ["O", 0.3082, 0.8454, 0.9218], ["O", 0.8344, 0.5518, 0.9192], ["O", 0.1489, 0.3376, 0.6304], ["N", 0.4202, 0.9405, 0.8434], ["Si", 0.9386, 0.9145, 0.8973], ["O", 0.4408, 0.3747, 0.7777], ["B", 0.1962, 0.177, 0.7083], ["N", 0.5384, 0.7758, 0.7265], ["O", 0.1562, 0.9257, 0.6725], ["Si", 0.495, 0.3212, 0.9528], ["O", 0.9371, 0.4571, 0.7708], ["O", 0.2172, 0.0198, 0.8227], ["O", 0.6103, 0.4817, 0.8809], ["O", 0.0606, 0.286, 0.9178], ["O", 0.1686, 0.3277, 0.9641], ["O", 0.8982, 0.9842, 0.8154], ["O", 0.3332, 0.1919, 0.6974], ["O", 0.466, 0.6367, 0.674], ["Si", 0.9821, 0.6595, 0.8366], ["O", 0.7463, 0.234, 0.6736], ["B", 0.9195, 0.1132, 0.8042], ["O", 0.0826, 0.9714, 0.779], ["B", 0.8495, 0.7367, 0.7471], ["N", 0.6621, 0.9838, 0.6772], ["O", 0.4777, 0.7358, 0.9233], ["O", 0.7802, 0.2359, 0.7473], ["O", 0.8378, 0.1338, 0.9633], ["O", 0.7164, 0.1243, 0.8487], ["B", 0.8636, 0.2028, 0.8489], ["B", 0.3773, 0.7839, 0.8459], ["B", 0.2106, 0.1136, 0.8775], ["O", 0.0611, 0.0553, 0.8791], ["O", 0.6911, 0.8544, 0.965], ["O", 0.8187, 0.0306, 0.7202], ["O", 0.5151, 0.2656, 0.7421], ["O", 0.3387, 0.695, 0.8223], ["N", 0.7546, 0.6041, 0.7346], ["N", 0.0214, 0.4819, 0.6345], ["B", 0.0906, 0.4051, 0.6467], ["O", 0.4886, 0.5086, 0.7198], ["O", 0.6419, 0.3278, 0.9652], ["Si", 0.5616, 0.0715, 0.8638], ["O", 0.3558, 0.6551, 0.6311], ["Si", 0.0188, 0.8487, 0.9526], ["Si", 0.8284, 0.8534, 0.6478], ["Si", 0.7971, 0.0947, 0.7508], ["O", 0.0021, 0.3894, 0.7262], ["O", 0.5377, 0.987, 0.6328], ["O", 0.5603, 0.9923, 0.8946]]}, "definitions": "The barrier for holes is the channel's valence edge less the insulator's, and that for electrons is the insulator's conduction edge less the channel's. By our own rule, the glass's valence edge passes over one filled level for every 20 anions, which in oxides usually puts it 0.2 to 0.7 eV under the highest, and with nitrogen can put it further. Its conduction edge passes over up to as many empty levels that are spread over fewer than ten atoms.", "run_times": ["r²SCAN and HSE06 on the channel's crystal (8 atoms): 8 s on 16 vCPUs (Intel Xeon).", "melt, quench and vibrations of the glass with PET-MAD, 6 runs (131 atoms): 1,328 to 3,482 s each on 4 vCPUs (AMD EPYC, Intel Xeon).", "r²SCAN relaxation of the glass in the DFT code, 6 runs (131 atoms): 194 to 590 s each on 16 vCPUs (Intel Xeon).", "levels of the glass in the DFT code, once with HSE06 and twice with dielectric-dependent PBE0, 6 runs (131 atoms): 362 to 572 s each on 16 vCPUs (Intel Xeon).", "melt and quench of the insulator on the channel with PET-MAD, 10 runs (297 atoms): 783 to 3,584 s each on 16 vCPUs (AMD EPYC, Intel Xeon).", "r²SCAN relaxation of the stack in the DFT code, 10 runs (393 atoms): 177 to 588 s each on 16 vCPUs (Intel Xeon)."]}